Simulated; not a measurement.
{"material": "A free film of polar orthorhombic (Pca2₁) Hf0.5Zr0.5O2 with (111) faces, 5 layers of cations thick, at its crystal's own lattice, with 1 × (O replaced by 2 F) on each face of the cell", "series": ["A free film of polar orthorhombic (Pca2₁) Hf0.5Zr0.5O2 with (111) faces, 5 layers of cations thick, at its crystal's own lattice, with both faces ended alike. What changes is the ending.", "A free film of a compound in the phase polar orthorhombic (Pca2₁) with (111) faces, 5 layers of cations thick, at its crystal's own lattice, with 1 × (O replaced by 2 F) on each face of the cell. What changes is the compound.", "A free film of Hf0.5Zr0.5O2 with faces that come from the fluorite cube's {111}, 5 layers of cations thick, at its crystal's own lattice, with 1 × (O replaced by 2 F) on each face of the cell. What changes is the phase and its face.", "A free film of polar orthorhombic (Pca2₁) Hf0.5Zr0.5O2 with (111) faces, 5 layers of cations thick, at its crystal's own lattice, with n × (O replaced by 2 F) on each face of the cell. What changes is the number n."], "method": "Plane-wave PAW DFT in VASP 6.6.1, with static nuclei and a 600 eV cutoff, on a neutral periodic film of Zr10Hf10O38F4 with 14 Å of vacuum and a dipole correction. It was cut from the crystal's r²SCAN+rVV10 structure (indexed on a cell of 5.248, 5.039 and 5.061 Å at 90.0°, 90.2° and 90.0°), with a face of 7.142 × 7.275 Å at 60.9°. Hf and Zr fill alternate planes, which cross the film. Energies are on a 1×2 k-mesh that is shifted off Γ. Levels are on a 2×2 one with Γ, which can miss a band's edge, and so are HSE06's energies, as differences from r²SCAN+rVV10's. One-shot HSE06 is HSE06's energy and levels on r²SCAN+rVV10's orbitals, without self-consistency. There is no vibrational energy, substrate or electrode. The learned potential PET-MAD, with an electrostatic term of ours, relaxed 858 arrangements of a face on 1 cut of the crystal, with the inside held, and then 46 whole films. It also relaxed 1 start made from the forms that like films take at another thickness or strain, in a smaller cell or in a like compound, or from its own with Hf and Zr exchanged. With steps from PET-MAD, r²SCAN+rVV10 relaxed 3 structures, and this is the lowest that keeps the phase. The others ended +0.11 and +0.22 eV from it. No larger cell was searched, and no other phase unless this film or a like one fell into it. Every atom was free, with no symmetry. The other functionals' values are single points on that structure and on its crystal's. By our own marks, a film keeps its phase if at most a twentieth of its middle layers' bonds break, as few are new, and as vectors they lie within 0.35 Å of the crystal's on average. A bond that moves by over 1.2 Å counts as broken.", "known_errors": ["We have no measured energy for this sort of ending.", "The crystals' ionisation energies in HSE06, one-shot or self-consistent, against 9 from photoemission on oxides and GaN: 7% off on average (our mark is 10%), and 3 are too large in size; the changes between them are 71% off (mark 50%), and 24 of 27 go the right way. This missed our marks.", "A search with twice the effort, from another seed, found a lower form, by over 0.02 J/m², in 3 of 34 films with an ending or moved ions that keep their phase. The largest gain was 0.09 J/m², or 8% of their mean surface energy.", "The records give the forms so found, but a film with no such start may have missed as much.", "In PBEsol, Quantum ESPRESSO's energies for each area differ from VASP's by 1.1% on average, in 82 of our bare films.", "On average over the 306 of our bare Hf0.5Zr0.5O2 films that had both, one-shot HSE06 differs from self-consistent HSE06 by 0.2% in the energy for each area, +0.05 eV (+0.6%) in the ionisation energy and +0.13 eV (+2.4%) in the gap."], "doubts": ["Some of these results are doubtful; see the notes after them."], "thickness_at_the_crystal's_density_nm": 1.47, "r²SCAN+rVV10_phase": "Of the 53 bonds that its middle has as cut, it has broken 0, and it has made 0 new. As vectors they lie 0.13 Å from the crystal's. The coordination there is 6.5. So it keeps its phase.", "energies": {"about": "The film's energy over that of its crystal and the gases, for the area of its two faces, so it's their mean. The cell takes up 4 HF and gives off 2 H2O, as free molecules at 0 K.", "excess_energy_J_per_m2": {"r²SCAN+rVV10": 0.785, "r²SCAN": 0.557, "PBEsol": 0.57, "LDA": 0.715, "one-shot HSE06": 0.496, "spread_as_percent_of_the_main_value": 37}, "the_compound's_usual_phase": "monoclinic (P2₁/c)", "the_film's_energy_over_that_phase's_crystal_and_the_gases_meV_per_cation": {"r²SCAN+rVV10": 261.2, "r²SCAN": 212.3, "PBEsol": 216.6, "LDA": 245.9, "one-shot HSE06": 206.8}, "its_own_crystal's_part_of_that_meV_per_cation": {"r²SCAN+rVV10": 38.7, "r²SCAN": 54.6, "PBEsol": 55.2, "LDA": 43.3, "one-shot HSE06": 66.1}, "coverage": "2.20 × (O replaced by 2 F) per nm²", "energy_of_the_change_from_the_bare_film_eV": {"for": "each (O replaced by 2 F)", "r²SCAN+rVV10": -2.485, "r²SCAN": -2.427, "PBEsol": -2.212, "LDA": -2.48, "one-shot HSE06": -2.263, "methods_agree_on_the_sign": "yes"}}, "r²SCAN+rVV10_stress": {"about": "The film's stress beyond its crystal's, as the mean of its two faces. It's positive where a face would shrink, and x is along the cell's first axis.", "excess_stress_N_per_m": {"xx": 1.42, "yy": 1.94, "xy": -0.25}}, "r²SCAN+rVV10_polarisation": {"the_crystal's_bound_charge_by_formal_charges": "0.87 e on each face of the cell (31 μC/cm²), positive on the bottom", "cations'_mean_shift_against_the_anions_along_x_y_and_the_normal_A": {"in_the_crystal": [0.204, -0.127, -0.16], "in_the_film's_middle": [0.181, -0.102, -0.055]}, "about_that_shift": "The film's is the crystal's, plus the mean change in each middle cation's offset from the centre of the 8 anions that are its nearest in the unstrained crystal. ", "that_shift_in_the_middle_along_the_crystal's_as_percent_of_it": 70}, "levels_eV": {"the_top's_vacuum_over_the_bottom's": {"r²SCAN+rVV10": 1.49, "r²SCAN": 1.49, "PBEsol": 1.36, "LDA": 1.36}, "about_the_edges": "Against the vacuum beside each face. The film's own edges are its last filled and first empty levels, wherever in the film they lie. The crystal's edges are those of the bulk, placed by the mean potential at the middle layers' cations, so they leave out surface states and confinement.", "the_film's_own_edges": {"r²SCAN+rVV10": {"top": {"ionisation_energy": 8.11, "electron_affinity": 4.78}, "bottom": {"ionisation_energy": 6.63, "electron_affinity": 3.3}, "gap": 3.33}, "one-shot HSE06": {"top": {"ionisation_energy": 8.86, "electron_affinity": 4.3}, "bottom": {"ionisation_energy": 7.38, "electron_affinity": 2.81}, "gap": 4.57}}, "the_crystal's_edges": {"r²SCAN+rVV10": {"top": {"ionisation_energy": 8.92, "electron_affinity": 4.37}, "bottom": {"ionisation_energy": 7.43, "electron_affinity": 2.88}, "gap": 4.55}, "one-shot HSE06": {"top": {"ionisation_energy": 9.67, "electron_affinity": 3.89}, "bottom": {"ionisation_energy": 8.18, "electron_affinity": 2.4}, "gap": 5.78}}, "change_in_the_crystal's_ionisation_energy_from_the_bare_film_as_the_faces'_mean": {"r²SCAN+rVV10": 0.87, "one-shot HSE06": 0.87, "methods_agree_on_the_sign": "yes"}}, "r²SCAN+rVV10_structure": {"about": "Coordinations are Hoppe's effective ones, with their weighted bond lengths. An anion's charge is Bader's, with its hydrogens'. A face's anions are those down to 1.2 Å under its outer layer of cations.", "space_group_within_0.05_A": "P1", "its_cut_leaves_two_like_faces": false, "the_crystal": {"coordination": 6.8, "bond_A": 2.139, "bader_charge_e": 2.67, "anions": ["4 O on 3 cations at 2.11 Å, -1.33 e", "4 O on 4 cations at 2.18 Å, -1.35 e"]}, "layers_of_cations_from_the_top": {"coordination": [5.7, 6.5, 6.5, 6.7, 5.8], "bond_A": [2.103, 2.128, 2.128, 2.132, 2.104], "bader_charge_e": [2.68, 2.68, 2.67, 2.67, 2.67]}, "spacings_between_them_A": [2.985, 2.978, 2.977, 2.916], "their_changes_from_the_crystal's_percent": [1.2, 1.0, 1.0, -1.1], "each_face's_anions_and_any_foreign_ones_inside": {"top": ["1 F on 1 cation at 1.90 Å, -0.68 e", "1 F on 2 cations at 2.16 Å, -0.77 e", "1 O on 2 cations at 1.98 Å, -1.24 e", "4 O on 3 cations at 2.13 Å, -1.32 e", "2 O on 4 cations at 2.20 Å, -1.35 e"], "bottom": ["1 F on 1 cation at 1.91 Å, -0.70 e", "1 F on 2 cations at 2.17 Å, -0.78 e", "5 O on 3 cations at 2.14 Å, -1.32 e", "2 O on 4 cations at 2.17 Å, -1.34 e"]}, "cell_A": [[7.142, 0.0, 0.0], [3.541, 6.355, 0.0], [0.0, 0.0, 29.8]], "fractional_positions": {"F": "0.9044 0.5519 0.7655; 0.2899 0.2596 0.7343; 0.1331 0.0027 0.2638; 0.5360 0.7459 0.2345", "O": "0.7534 0.9424 0.7184; 0.3111 0.8592 0.7149; 0.7898 0.3135 0.7135; 0.1495 0.6336 0.6925; 0.6795 0.6673 0.6724; 0.1255 0.2023 0.6647; 0.5163 0.2628 0.6587; 0.9418 0.9617 0.6318; 0.4107 0.6343 0.6218; 0.4746 0.9865 0.6174; 0.9827 0.5474 0.6135; 0.8015 0.3371 0.5925; 0.3351 0.3491 0.5722; 0.7840 0.8760 0.5629; 0.1879 0.9503 0.5598; 0.5933 0.6450 0.5321; 0.0624 0.3283 0.5216; 0.1360 0.6758 0.5177; 0.6428 0.2311 0.5176; 0.4621 0.0228 0.4923; 0.9930 0.0358 0.4736; 0.4416 0.5561 0.4618; 0.8480 0.6366 0.4596; 0.2501 0.3303 0.4323; 0.7244 0.0125 0.4227; 0.3031 0.9098 0.4189; 0.7960 0.3623 0.4177; 0.1208 0.7074 0.3842; 0.6516 0.7236 0.3740; 0.1095 0.2337 0.3640; 0.5015 0.3173 0.3598; 0.9000 0.0356 0.3365; 0.3871 0.6957 0.3213; 0.9578 0.5774 0.3206; 0.4489 0.0386 0.3177; 0.7792 0.3841 0.2848; 0.3002 0.3936 0.2732; 0.7863 0.9120 0.2691", "Hf": "0.9764 0.4831 0.7042; 0.9867 0.9950 0.6971; 0.6666 0.6743 0.5984; 0.6463 0.1682 0.5968; 0.3214 0.3586 0.4989; 0.3107 0.8492 0.4969; 0.9816 0.0469 0.4016; 0.9694 0.5314 0.3968; 0.6197 0.2136 0.2961; 0.6400 0.7247 0.2945", "Zr": "0.4776 0.0101 0.6905; 0.4785 0.5345 0.6897; 0.1404 0.2167 0.5959; 0.1337 0.7045 0.5897; 0.7996 0.9011 0.4942; 0.7915 0.3922 0.4911; 0.4657 0.5835 0.3925; 0.4547 0.0698 0.3906; 0.0894 0.7620 0.3032; 0.1223 0.2617 0.2963"}}, "notes_on_the_results": {"doubts": ["By formal charges, the crystal's polarisation and any moved ions leave over 11 μC/cm² on each face. So its energy and stress include those of the field and the changed polarisation throughout it, and aren't its faces' own."]}, "run_times": ["a crystal's r²SCAN+rVV10 relaxation in VASP, with steps from PET-MAD, 5 runs (12 to 24 atoms): 246 to 776 s each on 16 vCPUs (AMD EPYC, Intel Xeon).", "a search of the faces with the learned potential PET-MAD, 5 runs (60 to 62 atoms): 248 to 589 s each on 16 vCPUs (AMD EPYC, Intel Xeon).", "a film's r²SCAN+rVV10 relaxation in VASP, with steps from PET-MAD, 6 runs (60 to 62 atoms): 711 to 1,133 s each on 16 vCPUs (AMD EPYC, Intel Xeon).", "relaxations with the learned potential PET-MAD, 3 runs (60 to 62 atoms): 50 to 122 s each on 8 vCPUs (AMD EPYC, Intel Xeon).", "a film's single points in VASP, in r²SCAN+rVV10, r²SCAN, PBEsol and the LDA, with Bader's charges by critic2, 2 runs (60 to 62 atoms): 1,193 to 1,392 s each on 16 vCPUs (AMD EPYC).", "a film's one-shot HSE06 single point in VASP, after one in r²SCAN+rVV10, 2 runs (60 to 62 atoms): 1,183 to 1,548 s each on 16 vCPUs (AMD EPYC, Intel Xeon).", "a crystal's single points in VASP, in r²SCAN+rVV10, r²SCAN, PBEsol and the LDA, with Bader's charges by critic2 (12 atoms): 248 s on 8 vCPUs (AMD EPYC).", "a crystal's one-shot HSE06 single point in VASP, after one in r²SCAN+rVV10, 3 runs (12 atoms): 174 to 248 s each on 8 vCPUs (AMD EPYC).", "a crystal's single points in VASP, in r²SCAN+rVV10, r²SCAN, PBEsol and the LDA, with Bader's charges by critic2, 2 runs (12 atoms): 169 to 322 s each on 16 vCPUs (AMD EPYC).", "a molecule's r²SCAN+rVV10 relaxation in VASP, and its single points in the other functionals, 2 runs (2 to 3 atoms): 457 to 496 s each on 16 vCPUs (AMD EPYC)."]}